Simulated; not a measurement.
{"formula": "YPdGe2", "space_group": "R-3m", "property": "plasma frequency and Fermi velocity", "method": {"name": "r²SCAN", "program": "The DFT code and BoltzTraP2 26.3.1", "known_error": "In our tests on 28 metals, its plasma frequencies missed the measured ones by 13% in the median and were mostly too high, most of all in the magnets Fe and FeSn, at 1.7 and 2.6 times the measured."}, "notes": ["BoltzTraP2 interpolated the bands from 264 irreducible k-points. The sums over the Fermi surface are at 300 K, without spin–orbit coupling. The plasma frequency is Drude's, unscreened. All electrons are taken to have one mean free path λ, which isn't calculated. Correlations that make electrons heavier are left out."], "caution": "The crystal's structure or ground state is in some doubt; see the notes after the results.", "structure": {"cell": {"a": 4.167, "c": 15.346}, "sites": [["Y", "3a", 0, 0, 0], ["Pd", "3b", 0, 0, 0.5], ["Ge", "6c", 0, 0, 0.223]], "relaxed_in": "r²SCAN", "starting_structure": "a calculated one from the Alexandria database"}, "values": {"plasma_frequency_eV": 4.34, "rms_fermi_velocity_1e5_m_per_s": 6.95, "resistivity_times_mean_free_path_1e-16_ohm_m2": 19.5, "lowest_plasma_frequency_eV": 4.25, "highest_plasma_frequency_eV": 4.51, "resistivity_times_mean_free_path_along_best_axis_1e-16_ohm_m2": 18.9, "resistivity_times_mean_free_path_along_worst_axis_1e-16_ohm_m2": 19.8}, "ground_state": {"method": "r²SCAN", "program": "dft", "energy_above_hull_meV_per_atom": 60, "magnetic_order": "none"}, "notes_on_the_results": {"notes": ["The plasma frequency is 4.25 eV in the ab plane and 4.51 along c, with a root mean square of 4.34. On their own k-mesh, these sums have 0.29 states per eV and atom at the Fermi level.", "The resistivity times λ is 19.8 × 10⁻¹⁶ Ω m² in the ab plane and 18.9 along c, with a harmonic mean of 19.5.", "The remaining notes are on the crystal's structure and ground state.", "Another structure of this formula, one from the Materials Project in space group Immm, lies 53 meV per atom below the crystal."]}, "run_times": {"this_property": ["r²SCAN single point with band energies, 3 runs (4 atoms, 675 k-points): from 14 s (bands at 133 k-points) to 21 s (bands at 320 k-points) on 4 vCPUs (Intel Xeon), summing to 54 s.", "BoltzTraP2, band interpolation and Boltzmann transport, 2 runs (4 atoms, 4 bands): 7 s (133 irreducible k-points) and 7 s (264 irreducible k-points) on 4 vCPUs (AMD EPYC).", "Together these used 4.5 vCPU-minutes."]}}